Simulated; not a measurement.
{"formula": "Bi3ScO6", "space_group": "R-3", "property": "point defect", "of": {"defect": "Pb on Bi's site"}, "method": {"name": "HSE06 supercell at one k-point, with the atoms held where r²SCAN left them after a search in PBEsol, and corrected for its size", "program": "VASP 6.6.1, with our DFT code for the band gap and the permittivities, and pydefect 0.10.1 for the correction"}, "notes": ["Charges from +1 to −1 were calculated, in a supercell of 60 atoms whose images lie 10.2 Å apart. There, at one mean-value k-point, away from Γ, VASP relaxed nine defect structures with PBEsol, and then, with r²SCAN, the best at each charge that the defect held. A relaxation stops, often at its first step in the second functional, once it is predicted to gain under 4 meV more in the first or 8 meV in the second, and that gain is counted. One that runs out of steps may have up to 50 meV left. The size correction (after Kumagai and Oba) uses a static permittivity of 19 to 36 by axis.", "Spin–orbit coupling is left out, and could move a level in the 6p shell of Pb by half an eV or more, though hardly one in its 6s shell.", "Only the nearest neighbours are listed, so longer bonds may be left out.", "In such a compound of Bi, HSE06's gap may be too wide as well as too narrow, and the levels' depths err with it.", "The remaining notes are on the crystal's structure and ground state.", "With spin–orbit coupling a gap in r²SCAN is usually too narrow, so it needn't be nearer the real one than the gap without."], "structure": {"cell": {"a": 10.219, "c": 10.647}, "sites": [["Bi", "18f", 0.0488, 0.2577, 0.2023], ["Sc", "3a", 0, 0, 0], ["Sc", "3b", 0, 0, 0.5], ["O", "18f", 0.0213, 0.1723, 0.8767], ["O", "18f", 0.0533, 0.1965, 0.3928]], "relaxed_in": "r²SCAN", "starting_structure": "a calculated one from the Alexandria database"}, "values": {"host_band_gap_eV": 3.46, "stable_charges": [1, -1], "transition_levels": [{"charges": "+1/-1", "above_valence_band_eV": 1.0, "below_conduction_band_eV": 2.46}]}, "ground_state": {"method": "r²SCAN", "program": "our DFT code", "energy_above_hull_meV_per_atom": 59, "magnetic_order": "none"}, "notes_on_the_results": {"notes": ["VASP then ran HSE06 on four of the defect's structures and on the perfect cell, with the atoms held. Those are the states that were stable in r²SCAN or might become so, and the hybrid hasn't tested any other charge. The valence-band top is the perfect cell's highest level, moved by r²SCAN's step from its k-point to the true top, and the gap of 3.5 eV is HSE06's by our DFT code. These values leave out spin–orbit coupling, which narrows the ground state's gap by 0.24 eV.", "As the Fermi level rises through the gap, the defect's charge goes from +1 to −1. (+1/−1) lies 1.00 eV above the valence-band top and 2.46 eV below the conduction-band bottom. It takes more than one electron at once (negative U), and there the charge 0 lies 0.26 eV higher.", "Counting from the valence-band top, the study from r²SCAN's energies, in the same gap, has (+1/−1) at 1.00 eV.", "At a charge of −1, it has 5 O at 2.30 to 2.66 Å, where Bi had 5 O at 2.13 to 2.68 Å. At a charge of +1, it has 6 O at 2.16 to 2.33 Å, where Bi had 4 O at 2.13 to 2.40 Å.", "The remaining notes are on the crystal's structure and ground state.", "Without spin–orbit coupling, a wide gap in r²SCAN of an oxide of Bi is typically within about 10% of the measured edge of absorption."], "on_the_method": {"known_error": "Only two deep acceptors' levels were checked, which were 0.06 and 0.13 eV deeper than measured."}}, "run_times": {"this_property": ["Our DFT code, r²SCAN single point (20 atoms, 54 k-points): 15 s on 4 vCPUs (Intel Xeon 6975P-C).", "Our DFT code, HSE06 single point with band energies (20 atoms, 54 k-points, bands at 1 k-point): 1.8 min on 16 vCPUs (AMD EPYC).", "Our DFT code, r²SCAN single point with band energies (20 atoms, 81 k-points, bands at 4 k-points): 17 s on 4 vCPUs (AMD EPYC).", "Our DFT code, r²SCAN DFPT Γ-point phonons, permittivity and Born charges with their ground state (20 atoms, 54 k-points, further k-points of its own for the field's response): 67 s on 16 vCPUs (AMD EPYC).", "pydefect, finite-size charge corrections, 17 runs: 2 to 3 s each on 4 vCPUs, summing to 45 s.", "Its runs, timed or not, include those on the perfect crystal, and the semilocal search for the defect's structures."]}}